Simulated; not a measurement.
{"formula": "LaCu10Ag", "space_group": "Pmmm", "property": "Bader charges", "method": {"name": "r²SCAN, with Bader's analysis of the density", "program": "our DFT code", "known_error": "In our tests on over 100 crystals, our DFT code's and VASP's mean charges of an element differed by 0.01 e in the median, and by about 0.3 e at most, in perchlorates, where our DFT code's match a calculation with all the electrons."}, "notes": ["Sites are numbered by element in the order of the structure's list, and are given only where an element's atoms differ by 0.05 e or more.", "A Bader charge is not an oxidation state: in a salt it's usually smaller, and in an alloy it also counts how the atoms share the space.", "Our own script averages the atoms' charges, and gives any maximum of the density on a bond between two like atoms of a non-metal or metalloid to those atoms.", "Electrons between the atoms, as in an electride, count as an atom's unless the density has a maximum there."], "structure": {"cell": {"a": 4.077, "b": 4.948, "c": 8.571}, "sites": [["La", "1a", 0, 0, 0], ["Cu", "1d", 0.5, 0, 0.5], ["Cu", "1f", 0.5, 0.5, 0], ["Cu", "2q", 0, 0, 0.348], ["Cu", "2r", 0, 0.5, 0.191], ["Cu", "4v", 0.5, 0.2516, 0.2571], ["Ag", "1g", 0, 0.5, 0.5]], "relaxed_in": "r²SCAN", "starting_structure": "a calculated one from the Alexandria database"}, "values": {"mean_charges_e": {"La": 1.49, "Cu": -0.15, "Ag": 0.05}, "charges_of_unlike_sites_e": {"Cu1": -0.04, "Cu2": -0.27, "Cu3": -0.1, "Cu4": -0.21, "Cu5": -0.16}, "mean_basin_volumes_Å3": {"La": 20.5, "Cu": 13.4, "Ag": 18.8}}, "ground_state": {"method": "r²SCAN", "program": "our DFT code", "energy_above_hull_meV_per_atom": 75, "magnetic_order": "none"}, "run_times": {"this_property": ["Our DFT code, r²SCAN single point with Bader charges (12 atoms, 504 k-points): 1.8 min on 4 vCPUs (Intel Xeon)."]}}